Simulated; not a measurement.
{"formula": "Al2S3", "space_group": "I4_1/amd", "property": "point defect", "of": {"defect": "Al vacancy", "site": ["Al", "8e", 0, 0.25, 0.2047]}, "method": {"name": "HSE06 supercell at one k-point, with the atoms held where r²SCAN left them after a search in PBEsol, and corrected for its size", "program": "VASP 6.6.1, with our DFT code for the band gap and the permittivities, and pydefect 0.10.1 for the correction", "known_error": "This sort of defect wasn't checked systematically, but donors' levels deeper than 0.1 eV were 0.3 eV from measured ones on average, and anion vacancies' 0.5 eV; it binds localised holes less deeply than our study in r²SCAN, by up to 2 eV in the widest gaps."}, "notes": ["Only the nearest neighbours are listed, so longer bonds may be left out.", "The remaining notes are on the crystal's structure and ground state.", "The gap in r²SCAN is typically 20 to 30% too narrow, by our tests."], "caution": "Some of these results are doubtful; see the notes after them.", "structure": {"origin_choice": 2, "cell": {"a": 7.049, "c": 29.966}, "sites": [["Al", "8c", 0, 0, 0], ["Al", "8e", 0, 0.25, 0.2047], ["Al", "16h", 0, 0.0204, 0.6683], ["S", "16h", 0, 0.0072, 0.7496], ["S", "16h", 0, 0.013, 0.078], ["S", "16h", 0, 0.0192, 0.4131]], "relaxed_in": "r²SCAN", "starting_structure": "a calculated one from the Materials Project"}, "values": {"host_band_gap_eV": 2.59, "stable_charges": [3, 1, -3], "transition_levels": [{"charges": "+3/+1", "above_valence_band_eV": 0.2, "below_conduction_band_eV": 2.38}, {"charges": "+1/-3", "above_valence_band_eV": 0.87, "below_conduction_band_eV": 1.72}]}, "ground_state": {"method": "r²SCAN", "program": "our DFT code", "energy_above_hull_meV_per_atom": 0, "magnetic_order": "none"}, "notes_on_the_results": {"notes": ["Charges from +3 to −3 were calculated, in a supercell of 80 atoms whose images lie 10.0 Å apart. There, at one mean-value k-point, away from Γ, VASP relaxed 46 defect structures with PBEsol, and then, with r²SCAN, the best at each charge that the defect held. A relaxation stops, often at its first step in the second functional, once it is predicted to gain under 4 meV more in the first or 8 meV in the second, and that gain is counted. One that runs out of steps may have up to 50 meV left. The size correction (after Kumagai and Oba) uses a static permittivity of 10.2 to 10.7 by axis. Of three sites it is on the one that is lowest at a charge of −3, by 1.61 and 1.83 eV in PBEsol. Its other charges were started only there, and on another site its levels may differ.", "VASP then ran HSE06 on eight of the defect's structures and on the perfect cell, with the atoms held. Those are the states that were stable in r²SCAN or might become so, and the hybrid hasn't tested any other charge. The valence-band top is the perfect cell's highest level, moved by r²SCAN's step from its k-point to the true top, and the gap of 2.6 eV is HSE06's by our DFT code.", "As the Fermi level rises through the gap, the defect's charge goes from +3 to +1, then −3. (+3/+1) lies 0.20 eV above the valence-band top and 2.38 eV below the conduction-band bottom. It takes more than one electron at once (negative U), and there the charge +2 lies 2.12 eV higher. (+1/−3) lies 0.87 eV above the valence-band top and 1.72 eV below the conduction-band bottom. It takes more than one electron at once (negative U), and there the charge 0 lies 0.52 eV higher, −1 lies 0.26 eV higher and −2 lies 0.12 eV higher.", "Counting from the valence-band top, the study from r²SCAN's energies, in the same gap, has (+3/+1) at 0.20 eV; (+1/−2) at 0.79 eV; (−2/−3) at 1.07 eV. That study's energy at a charge of −2 isn't plain r²SCAN's, whose self-interaction tends to spread a carrier. The trapped hole's energy is taken from its orbital, as calculated in the same structure without that carrier.", "At a charge of −3, its 4 nearest S (at first 2.27 Å away) move about 0.05 Å outwards. At a charge of +1, one S atom nearby moves 2.1 Å, into the empty site, and then has 2 S at 2.08 Å. At a charge of +3, one S atom nearby moves 1.9 Å, into the empty site, and then has 2 S at 1.97 to 2.07 Å, while one other S atom moves 1.7 Å towards the site, and 4 atoms have between them formed 3 S–S bonds of 1.97 to 2.08 Å.", "With self-interaction taken out, the study in r²SCAN traps a hole 1.07 eV from the valence-band top, at a charge of −2. Methods can differ by half an eV or more on such a carrier, even on one structure.", "At a charge of −1 or above, the vacancy's holes can bond the anions around it in many ways. So further starting structures brought those anions together, or moved one towards the empty site. The most promising new structures, if any, were also relaxed in r²SCAN, and count where it finds them clearly lower. A still lower one isn't ruled out. That near the valence-band top, and at so high a charge, (+3/+1) may not lie in the gap at all, given the error of the correction for the cell's size.", "In the study in r²SCAN, the last hole at a charge of +3 is bound hardly more deeply, if at all, than one that traps itself in the perfect crystal, which gains 0.28 eV with its self-interaction avoided. So it may belong or pass to the host, and that charge may not be stable. HSE06 often makes so wide a gap too narrow, by a few tenths of an eV or, in the widest, by over 2 eV, so levels may lie further from one edge or both than is given, and one just inside the true gap may be missed."]}, "run_times": {"this_property": ["Our DFT code, r²SCAN single point (40 atoms, 25 k-points): 17 s on 4 vCPUs (AMD EPYC).", "Our DFT code, HSE06 single point with band energies (40 atoms, 25 k-points, bands at 1 k-point): 2.5 min on 32 vCPUs (AMD EPYC).", "Our DFT code, r²SCAN single point with band energies (40 atoms, 25 k-points, bands at 4 k-points): 9 s on 16 vCPUs (AMD EPYC).", "Our DFT code, r²SCAN DFPT Γ-point phonons, permittivity and Born charges with their ground state (40 atoms, 25 k-points, further k-points of its own for the field's response): 2.0 min on 16 vCPUs (AMD EPYC).", "pydefect, finite-size charge corrections, 62 runs: 2 to 4 s each on 4 vCPUs, summing to 2.4 min.", "Its runs, timed or not, include those on the perfect crystal, and the semilocal search for the defect's structures."]}}